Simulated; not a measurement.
{"formula": "V5Zn2C3", "space_group": "R-3m", "property": "optical response and colour of a metal", "method": {"name": "r²SCAN", "program": "dft", "known_error": "In our tests on 21 metals, its reflectance near 633 nm missed the measured one by 4 percentage points in the median, but by 19 to 28 in copper, TiN and AuAl₂, and in an earlier test by 38 in VN."}, "notes": ["The spectrum is that of independent particles, without local fields or spin–orbit coupling. The free electrons' damping isn't calculated, but taken as 0.1 eV. The transitions between bands are smeared by 0.1 eV, and their lifetimes, which would smooth peaks and dips, are left out.", "A reflectance is a flat surface's at normal incidence, and the colour is that of its mirror reflection in daylight. They and ε are means over polarisations. The film is free-standing and has that mean ε, and the sunlight is AM1.5G. The sphere is far smaller than the wavelength, and a value for a range is a mean over photon energy.", "The lowest plasmon is taken as the first energy at which ε₁ rises through zero with an ε₂ under 2, or under 5 if that zero is sharp. The strongest peak of energy loss can lie far higher. Over 8 eV ε₁ often grazes zero, so the plasmon can be many eV wide, and another zero could have counted. Its energy hasn't been tested against measurement."], "structure": {"cell": {"a": 2.918, "c": 45.854}, "sites": [["V", "3a", 0, 0, 0], ["V", "6c", 0, 0, 0.1903], ["V", "6c", 0, 0, 0.2841], ["Zn", "6c", 0, 0, 0.0963], ["C", "3b", 0, 0, 0.5], ["C", "6c", 0, 0, 0.3605]], "relaxed_in": "r²SCAN", "starting_structure": "a calculated one, made by putting other elements into a structure from the Materials Project or the Crystallography Open Database and relaxing it with the learned potential PET-OMat"}, "values": {"unscreened_plasma_energy_of_free_electrons_eV": 2.28, "least_unscreened_plasma_energy_over_polarisations_eV": 1.75, "polarisation_of_plasmon_and_onset": "across c", "lowest_plasmon_eV": 13.26, "interband_onset_eV": null, "reflectance_percent": {"450 nm": 50, "550 nm": 53, "633 nm": 55, "650 nm": 55}, "permittivity_at_633_nm": {"ε1": 2.1, "ε2": 24}, "interband_ε2": {"0.5 eV": 69, "0.75 eV": 47, "1 eV": 33, "1.25 eV": 33, "1.5 eV": 30, "2 eV": 23, "3 eV": 14, "5 eV": 11}, "colour_CIELAB": {"L*": 78, "a*": 0, "b*": 3, "C*": 3}, "sunlight_absorbed_by_an_opaque_piece_percent": 44, "daylight_through_a_10_nm_film_percent": 21, "width_of_hyperbolic_range_eV": 0.0, "absorption_of_a_small_sphere_in_water_um2_per_um3": {"400 to 700 nm": 14, "700 to 1350 nm": 4.3}, "mean_interband_ε2_from_800_to_2500_nm": 40}, "ground_state": {"method": "r²SCAN", "program": "dft", "energy_above_hull_meV_per_atom": 16, "magnetic_order": "none"}, "notes_on_the_results": {"notes": ["The free electrons' plasma energy is 2.28 eV (2.5 across c and 1.8 along c). The plasmon is given for light polarised across c, where the crystal conducts best. That polarisation's ε₁ first rises through zero at 0.22 eV, but with an ε₂ of 136 that is too damped to count as a plasmon. The lowest zero that is sharp, or has little loss, is the plasmon at 13.26 eV.", "Up to 8 eV, the mean ε₂ of the transitions between bands has local peaks of 14 at 4.3 eV and 17 at 5.5 eV. For light polarised across c, the ε₂ of the transitions between bands is already over 1 at 0.3 eV, the lowest energy that is looked at, so no onset is given. A clear window, in which it stays under 1 just above the plasmon, is looked for only where the plasmon lies under 5 eV.", "Between 0.5 and 5 eV, a small sphere of it in water absorbs with its most prominent peak at 3.57 eV, where its cross-section for each volume is 37 μm² per μm³ and ε is −0.16 + 8.2i. The sphere's plasmon needs ε₁ near −3.5 and a small ε₂.", "From 2.59 eV to 2.88 eV, ε₁ is negative for one polarisation and positive for another, and that is the widest of several such stretches. But to count as hyperbolic it has to be larger in size than ε₂ in both, and no such range is 0.05 eV wide. Within that stretch it comes nearest at 2.84 eV, where ε is 1.4 + 19i across c and −0.98 + 15i along c."]}, "run_times": {"this_property": ["r²SCAN single point with independent-particle optics (10 atoms, 625 k-points, 115 bands, k·p interpolation between the k-points): 77 s on 4 vCPUs (AMD EPYC)."]}}